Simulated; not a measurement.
{"formula": "BaZn(CN2)2", "space_group": "Pbca", "property": "relaxed structure and formation energy", "method": {"name": "r²SCAN", "program": "dft", "known_error": "On compounds other than oxides and halides in our tests, it missed measured formation enthalpies by 0.06 eV per atom and volumes by 1.6% on average. Its competing phases and elements may have used any of our builds. Put on one zero, their energies agreed within 0.13 meV per atom in nine of ten, but about one magnetic run in fifty ended in another state."}, "notes": ["A learned potential took the relaxation's first steps, and DFT finished it. No distortion of lower symmetry was looked for, except any that an order of spins or orbitals brings, so the crystal may be unstable against one.", "The hull is built from a list of measured and predicted phases of these elements, in the same method. Most of those were relaxed by a learned potential and then loosely by DFT, which in a few left the potential's cell as it was.", "A label such as C1 counts that element's sites, in the structure's order.", "The formation energy is relative to bcc Ba, hcp Zn, graphite and N₂ molecules.", "Our list of phases has no other structure of this formula, so none was compared.", "The gap in r²SCAN is typically 20 to 30% too narrow, by our tests."], "values": {"formation_energy_eV_per_atom": -0.585, "energy_above_hull_meV_per_atom": 0, "cohesive_energy_eV_per_atom": 5.32, "band_gap_eV": 4.04, "gap_is_direct": false, "least_direct_gap_eV": 4.12, "density_g_per_cm3": 3.84, "volume_Å3_per_atom": 15.29, "magnetic_order": "none", "dimensions_of_bonding": 3, "is_polar": false, "nearest_neighbours_Å": {"C–N": 1.23, "Zn–N": 1.99, "Ba–N": 2.87}, "neighbours": {"Ba": "8 N at 2.87 to 2.99 Å", "Zn": "4 N (1 at 1.99, 2 at 2.00 and 1 at 2.01 Å) [ZnN₄ tetrahedron, angles 105 to 115°]", "C1 and C2": "2 N at 1.23 Å (177 to 179° apart)", "N1, N2, N3 and N4": "1 C at 1.23 Å, 1 Zn at 1.99 to 2.01 Å (C–N–Zn 108 to 130°) and 2 Ba at 2.87 to 2.99 Å"}, "shortest_distances_of_other_pairs_Å": {"Ba–Zn": 3.56}, "lowest_mixture_of_other_formulas": [{"formula": "BaCN2", "space_group": "I4/mcm", "share_of_atoms": 0.5, "formation_energy_eV_per_atom": -0.941, "structure_is_from": "our own calculations"}, {"formula": "ZnCN2", "space_group": "I-42d", "share_of_atoms": 0.5, "formation_energy_eV_per_atom": -0.149, "structure_is_from": "the Materials Project"}], "energy_above_that_mixture_meV_per_atom": -40}, "measured": ["Measured at 293 K: a = 6.872 Å, b = 12.025 Å and c = 11.987 Å (Houben et al., Journal of Applied Crystallography, 2023; COD 2300700). The relaxed volume is 1.2% smaller. In the measured cell, the relaxed fractional coordinates put every atom within 0.14 Å of its measured place.", "Measured: volume 15.48 Å³/atom (293 K, diffraction).", "Measured: volume 15.29 Å³/atom (293 K, diffraction)."], "structure": {"cell": {"a": 6.882, "b": 11.915, "c": 11.934}, "sites": [["Ba", "8c", 0.0385, 0.1599, 0.1283], ["Zn", "8c", 0.2217, 0.5816, 0.8753], ["C", "8c", 0.0209, 0.1122, 0.4245], ["C", "8c", 0.0967, 0.6329, 0.6699], ["N", "8c", 0.0086, 0.5809, 0.5973], ["N", "8c", 0.0917, 0.6523, 0.0068], ["N", "8c", 0.132, 0.0763, 0.3519], ["N", "8c", 0.1861, 0.6841, 0.7428]], "relaxed_in": "r²SCAN", "before_relaxation": {"source": "a measured one from the Crystallography Open Database", "space_group": "Pbca", "cell": {"a": 6.872, "b": 12.025, "c": 11.987}, "sites": [["Ba", "8c", 0.0305, 0.1533, 0.1272], ["Zn", "8c", 0.2163, 0.5792, 0.8742], ["C", "8c", 0.0235, 0.1134, 0.4266], ["C", "8c", 0.1092, 0.6335, 0.6612], ["N", "8c", 0.0111, 0.5818, 0.5952], ["N", "8c", 0.0836, 0.6568, 0.0033], ["N", "8c", 0.1303, 0.0807, 0.349], ["N", "8c", 0.1764, 0.6834, 0.7415]]}}, "notes_on_the_results": {"notes": ["Through its 8 N, Ba shares edges with 3 Ba and 3 Zn, and corners with 2 Ba and 2 Zn. Through its 4 N, Zn shares edges with 3 Ba, and corners with 2 Ba. That count leaves out C.", "The relaxed crystal is itself among the listed phases, and the Materials Project or the COD lists a sample in its space group.", "No moments survive from a start with parallel spins.", "The band gap is indirect, from the zone-boundary point k = (0.5, 0, 0) to Γ. The least direct gap lies at Γ. Here k is in the reciprocal axes of the conventional cell."]}, "run_times": {"relaxation_and_ground_state": ["The learned potential PET-MAD, first guess at the structure, which DFT may not use (64 atoms): 20 s on 4 vCPUs (AMD EPYC).", "r²SCAN single point (64 atoms, 12 k-points, spin-polarised): 30 s on 16 vCPUs (AMD EPYC).", "r²SCAN single point (64 atoms, 54 k-points): 2.9 min on 4 vCPUs (Intel Xeon Platinum 8259CL).", "r²SCAN relaxation (64 atoms, 12 k-points, 5 steps): 40 s on 4 vCPUs (AMD EPYC).", "r²SCAN single point with band energies, 2 runs (64 atoms, 12 k-points): 4 s (bands at 21 k-points) and 4 s (bands at 47 k-points) on one H100 GPU.", "r²SCAN single point with band energies (64 atoms, 12 k-points, bands at 6 k-points): 2.2 min on 4 vCPUs (Intel Xeon).", "Together these used 33 vCPU-minutes and 7 s of an H100."]}}